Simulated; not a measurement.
{"material": "β-In₀.₂₅Ga₁.₇₅O₃/β-AlIn₀.₅Ga₀.₅O₃ on β-Ga₂O₃(001)", "family": "junctions of β-Ga₂O₃'s alloys", "design": {"substrate": "beta-Ga2O3", "face": "001", "first": "beta-In0.25Ga1.75O3", "second": "beta-AlIn0.5Ga0.5O3"}, "junction": "β-In₀.₂₅Ga₁.₇₅O₃/β-AlIn₀.₅Ga₀.₅O₃ on β-Ga₂O₃(001)", "structure": "β-gallia", "substrate": "β-Ga₂O₃", "face": "(001)", "method": {"program": "dft", "version": "0.2.0 for most permittivities and relaxations of superlattices", "settings": "PAW at 520 eV. Each layer is relaxed in r²SCAN as a strained bulk crystal. Its band edges are those of a dielectric-dependent hybrid, which is PBE0 with its share of exact exchange set once to the inverse of the layer's electronic permittivity in r²SCAN. r²SCAN adds the shifts from a finer k-mesh and from spin–orbit coupling. The potentials at the atoms of an r²SCAN superlattice line up the two layers, whose middles are held while the interfaces relax, and the barriers are the mean of its two interfaces'."}, "check_against_measurements": {"summary": "The barrier for electrons was compared with 10 measured junctions of β-(Al,Ga)₂O₃ on β-Ga₂O₃ (Bhuiyan et al., 2020, 2021 and 2023; Wakabayashi et al., 2018), each a valence offset from photoemission plus measured gaps, with up to 52% Al, which was rounded to eighths. Its mean error was 0.07 eV in a value and 0.12 eV in a change between two junctions, but nine of the ten come from one laboratory and are uncertain by 0.15 to 0.2 eV, and four are on (100), which isn't offered here since its calculated value depends by up to 0.2 eV on where the alloy's cell is cut. The barrier for holes, on which the type of alignment rests, failed its check, and the face's effect, alloys with In or more Al, other substrates and the gaps are unchecked.", "properties": {"barrier for electrons": {"bar": "met", "least_change_taken_as_resolved": "0.2 eV"}}, "failed": {"barrier for holes": "an error in a change of 0.133 eV, against a bar of 0.06 and 0.125 for predicting no change"}}, "warnings": "An alloy is one small ordered cell, the interfaces are undoped, and the atoms don't vibrate. Whether a layer could be grown, or would relax its strain, separate or take another structure, is untested.", "definitions": "The barrier for electrons is the second layer's conduction edge less the first's, and that for holes is the first's valence edge less the second's. Of the four methods, the last is the result, and the only one that the check against measurements speaks of. The substrate only sets the lattice in the plane. Strain is positive under tension, against a lattice that in an alloy is interpolated linearly between calculated ones.", "barriers_from_the_first_layer_into_the_second_eV": {"r²SCAN": {"electrons": 0.266, "holes": -0.2}, "HSE06": {"electrons": 0.191, "holes": -0.196}, "dielectric-dependent hybrid": {"electrons": 0.285, "holes": -0.006}, "that hybrid with spin–orbit coupling": {"electrons": 0.285, "holes": -0.005}}, "calculated_alignment": "between straddling and staggered, as one barrier is under 0.1 eV", "layers": [{"material": "β-In₀.₂₅Ga₁.₇₅O₃", "is_an_ordered_model_of_an_alloy": true, "strains_along_the_cell_vectors_in_the_plane_percent": [-1.46, -1.52], "principal_strains_in_the_plane_percent": [-1.52, -1.46], "strain_along_the_growth_percent": 1.17, "mean_bonds_A": {"In–O": 2.132, "Ga–O": 1.998, "Ga–O in tetrahedra": 1.841}, "electronic_permittivity_r2scan": 3.8, "share_of_exact_exchange": 0.263, "orbitals_of_the_edges_r2scan": {"valence": {"O 2p": 0.981, "Ga 4p": 0.006, "Ga 3d": 0.006}, "conduction": {"O 2s": 0.312, "O 2p": 0.015, "In 5s": 0.109, "Ga 4s": 0.548, "Ga 4p": 0.015}}, "gap_eV": {"r²SCAN": 2.886, "HSE06": 4.015, "dielectric-dependent hybrid": 4.862, "that hybrid with spin–orbit coupling": 4.863}, "structure_before_relaxing_A": {"symbols": ["O", "O", "O", "O", "O", "O", "O", "O", "O", "O", "O", "O", "In", "Ga", "Ga", "Ga", "Ga", "Ga", "Ga", "Ga"], "cell": [[12.254, 0.0, 0.0], [0.0, 3.039, 0.0], [-1.362959, 0.0, 5.754953]], "positions": [[1.871985, 0.0, 0.633045], [7.998985, 1.5195, 0.633045], [5.727704, 0.0, 1.479023], [11.854704, 1.5195, 1.479023], [9.538445, 0.0, 2.514914], [3.411445, 1.5195, 2.514914], [1.352596, 0.0, 3.240038], [7.479596, 1.5195, 3.240038], [5.163338, 0.0, 4.27593], [-0.963662, 1.5195, 4.27593], [9.019057, 0.0, 5.121908], [2.892057, 1.5195, 5.121908], [7.659671, 0.0, 1.807055], [1.532671, 1.5195, 1.807055], [3.23137, 0.0, 3.947898], [9.35837, 1.5195, 3.947898], [10.871733, 0.0, 1.179765], [4.744733, 1.5195, 1.179765], [0.019308, 0.0, 4.575187], [6.146308, 1.5195, 4.575187]]}, "structure_after_relaxing_A": {"symbols": ["O", "O", "O", "O", "O", "O", "O", "O", "O", "O", "O", "O", "In", "Ga", "Ga", "Ga", "Ga", "Ga", "Ga", "Ga"], "cell": [[12.254, 0.0, 0.0], [0.0, 3.039, 0.0], [-1.348804, 0.0, 5.770142]], "positions": [[1.914232, -0.0, 0.655582], [8.081377, 1.5195, 0.494551], [5.555045, -0.0, 1.369079], [11.887179, 1.5195, 1.488186], [9.664921, 0.0, 2.616802], [3.373183, 1.5195, 2.511165], [1.341312, -0.0, 3.234414], [7.525289, 1.5195, 3.375339], [5.130381, -0.0, 4.235739], [-0.883006, 1.5195, 4.35643], [9.134903, -0.0, 5.192233], [2.839735, 1.5195, 5.059643], [7.617232, -0.0, 1.838399], [1.504669, 1.5195, 1.83345], [3.221014, 0.0, 3.899001], [9.467728, 1.5195, 4.037418], [10.899657, -0.0, 1.215373], [4.568241, 1.5195, 1.082777], [0.099043, -0.0, 4.63752], [6.109826, 1.5195, 4.568321]]}}, {"material": "β-AlIn₀.₅Ga₀.₅O₃", "is_an_ordered_model_of_an_alloy": true, "strains_along_the_cell_vectors_in_the_plane_percent": [-1.14, -0.95], "principal_strains_in_the_plane_percent": [-1.14, -0.95], "strain_along_the_growth_percent": 1.13, "mean_bonds_A": {"In–O": 2.129, "Al–O": 1.969, "Al–O in tetrahedra": 1.788, "Ga–O in tetrahedra": 1.828}, "electronic_permittivity_r2scan": 3.44, "share_of_exact_exchange": 0.291, "orbitals_of_the_edges_r2scan": {"valence": {"O 2s": 0.005, "O 2p": 0.97, "Al 3p": 0.017}, "conduction": {"O 2s": 0.266, "O 2p": 0.131, "In 5s": 0.24, "In 5p": 0.022, "Al 3s": 0.103, "Al 3p": 0.01, "Ga 4s": 0.226}}, "gap_eV": {"r²SCAN": 2.951, "HSE06": 4.009, "dielectric-dependent hybrid": 5.141, "that hybrid with spin–orbit coupling": 5.142}, "structure_before_relaxing_A": {"symbols": ["O", "O", "O", "O", "O", "O", "O", "O", "O", "O", "O", "O", "In", "Al", "In", "Al", "Al", "Ga", "Al", "Ga"], "cell": [[12.254, 0.0, 0.0], [0.0, 3.039, 0.0], [-1.312956, 0.0, 5.706573]], "positions": [[1.877485, 0.0, 0.627723], [8.004485, 1.5195, 0.627723], [5.740554, 0.0, 1.466589], [11.867554, 1.5195, 1.466589], [9.560296, 0.0, 2.493773], [3.433296, 1.5195, 2.493773], [1.380748, 0.0, 3.212801], [7.507748, 1.5195, 3.212801], [5.20049, 0.0, 4.239984], [-0.92651, 1.5195, 4.239984], [9.063559, 0.0, 5.07885], [2.936559, 1.5195, 5.07885], [7.675372, 0.0, 1.791864], [1.548372, 1.5195, 1.791864], [3.265672, 0.0, 3.914709], [9.392672, 1.5195, 3.914709], [10.881984, 0.0, 1.169848], [4.754984, 1.5195, 1.169848], [0.05906, 0.0, 4.536726], [6.18606, 1.5195, 4.536726]]}, "structure_after_relaxing_A": {"symbols": ["O", "O", "O", "O", "O", "O", "O", "O", "O", "O", "O", "O", "In", "Al", "In", "Al", "Al", "Ga", "Al", "Ga"], "cell": [[12.254, 0.0, 0.0], [0.0, 3.039, 0.0], [-1.274202, 0.0, 5.734666]], "positions": [[1.663922, -0.0, 0.563453], [8.173168, 1.5195, 0.578152], [5.643856, -0.0, 1.464739], [11.813107, 1.5195, 1.430918], [9.800312, 0.0, 2.618166], [3.24516, 1.5195, 2.285575], [1.179486, -0.0, 3.1165], [7.734638, 1.5195, 3.449091], [5.335942, 0.0, 4.269928], [-0.833309, 1.5195, 4.303749], [9.315875, 0.0, 5.171214], [2.806629, 1.5195, 5.156514], [7.74507, 0.0, 1.920277], [1.377198, 1.5195, 1.688292], [3.234727, -0.0, 3.814389], [9.602599, 1.5195, 4.046374], [10.94249, 0.0, 1.196602], [4.66826, 1.5195, 1.116928], [0.037307, -0.0, 4.538065], [6.311538, 1.5195, 4.617738]]}}], "superlattice": {"thicknesses_A": {"β-AlIn₀.₅Ga₀.₅O₃": 14.3, "β-In₀.₂₅Ga₁.₇₅O₃": 14.4}, "atoms_held": [1, 4, 7, 10, 13, 16, 19, 21, 23, 25, 26, 28, 31, 34, 37, 39, 41, 44, 46, 48, 51, 53, 54, 56, 58, 60, 63, 66, 69, 72, 75, 78, 80, 82, 85, 88, 91, 93, 95, 98], "structure_before_relaxing_A": {"symbols": ["O", "O", "O", "O", "O", "O", "O", "O", "O", "O", "O", "O", "O", "O", "O", "O", "O", "O", "O", "O", "O", "O", "O", "O", "O", "O", "O", "O", "O", "O", "In", "In", "In", "Al", "Al", "Al", "In", "In", "Al", "Al", "Al", "Al", "Al", "Ga", "Ga", "Ga", "Al", "Al", "Ga", "Ga", "O", "O", "O", "O", "O", "O", "O", "O", "O", "O", "O", "O", "O", "O", "O", "O", "O", "O", "O", "O", "O", "O", "O", "O", "O", "O", "O", "O", "O", "O", "In", "In", "Ga", "Ga", "Ga", "Ga", "Ga", "Ga", "Ga", "Ga", "Ga", "Ga", "Ga", "Ga", "Ga", "Ga", "Ga", "Ga", "Ga", "Ga"], "cell": [[12.254, 0.0, 0.0], [0.0, 3.039, 0.0], [5.696485, 0.0, 28.76202]], "positions": [[1.663922, 0.0, 0.563453], [12.64372, 0.0, 6.298119], [11.369518, 0.0, 12.032785], [8.173168, 1.5195, 0.578152], [6.898966, 1.5195, 6.312818], [5.624764, 1.5195, 12.047484], [5.643856, 0.0, 1.464739], [4.369654, 0.0, 7.199405], [3.095452, 0.0, 12.934071], [11.813107, 1.5195, 1.430918], [10.538905, 1.5195, 7.165584], [9.264703, 1.5195, 12.90025], [9.800312, 0.0, 2.618166], [8.52611, 0.0, 8.352832], [7.251908, 0.0, 14.087498], [3.24516, 1.5195, 2.285575], [1.970958, 1.5195, 8.020241], [12.950756, 1.5195, 13.754907], [1.179486, 0.0, 3.1165], [12.159284, 0.0, 8.851166], [7.734638, 1.5195, 3.449091], [6.460436, 1.5195, 9.183757], [5.335942, 0.0, 4.269928], [4.06174, 0.0, 10.004594], [11.420691, 1.5195, 4.303749], [10.146489, 1.5195, 10.038415], [9.315875, 0.0, 5.171214], [8.041673, 0.0, 10.90588], [2.806629, 1.5195, 5.156514], [13.786427, 1.5195, 10.89118], [7.74507, 0.0, 1.920277], [6.470868, 0.0, 7.654943], [5.196666, 0.0, 13.389609], [1.377198, 1.5195, 1.688292], [12.356996, 1.5195, 7.422958], [11.082794, 1.5195, 13.157624], [3.234727, 0.0, 3.814389], [1.960525, 0.0, 9.549055], [9.602599, 1.5195, 4.046374], [8.328397, 1.5195, 9.78104], [10.94249, 0.0, 1.196602], [9.668288, 0.0, 6.931268], [8.394086, 0.0, 12.665934], [4.66826, 1.5195, 1.116928], [3.394058, 1.5195, 6.851594], [14.373856, 1.5195, 12.58626], [12.291307, 0.0, 4.538065], [11.017105, 0.0, 10.272731], [6.311538, 1.5195, 4.617738], [5.037336, 1.5195, 10.352404], [10.308325, 0.0, 17.877318], [8.959521, 0.0, 23.64746], [4.22147, 1.5195, 17.716287], [15.126666, 1.5195, 23.486429], [13.949138, 0.0, 18.590815], [12.600334, 0.0, 24.360957], [8.027272, 1.5195, 18.709922], [6.678468, 1.5195, 24.480064], [5.805014, 0.0, 19.838538], [16.71021, 0.0, 25.60868], [11.767276, 1.5195, 19.732901], [10.418472, 1.5195, 25.503043], [11.084209, 0.0, 14.686008], [9.735405, 0.0, 20.45615], [8.386601, 0.0, 26.226292], [5.014186, 1.5195, 14.826933], [15.919382, 1.5195, 20.597075], [14.570578, 1.5195, 26.367217], [14.873278, 0.0, 15.687333], [13.524474, 0.0, 21.457475], [12.17567, 0.0, 27.227617], [8.859891, 1.5195, 15.808024], [7.511087, 1.5195, 21.578166], [6.162283, 1.5195, 27.348308], [6.6238, 0.0, 16.643827], [5.274996, 0.0, 22.413969], [16.180192, 0.0, 28.184111], [12.582632, 1.5195, 16.511237], [11.233828, 1.5195, 22.281379], [9.885024, 1.5195, 28.051521], [16.011325, 0.0, 19.060135], [14.662521, 0.0, 24.830277], [9.898762, 1.5195, 19.055186], [8.549958, 1.5195, 24.825328], [12.963911, 0.0, 15.350595], [11.615107, 0.0, 21.120737], [10.266303, 0.0, 26.890879], [6.956625, 1.5195, 15.489012], [5.607821, 1.5195, 21.259154], [16.513017, 1.5195, 27.029296], [7.03975, 0.0, 18.437109], [5.690946, 0.0, 24.207251], [12.962334, 1.5195, 18.304513], [11.61353, 1.5195, 24.074655], [9.84194, 0.0, 16.089114], [8.493136, 0.0, 21.859256], [7.144332, 0.0, 27.629398], [3.598723, 1.5195, 16.019915], [14.503919, 1.5195, 21.790057], [13.155115, 1.5195, 27.560199]]}, "structure_after_relaxing_A": {"symbols": ["O", "O", "O", "O", "O", "O", "O", "O", "O", "O", "O", "O", "O", "O", "O", "O", "O", "O", "O", "O", "O", "O", "O", "O", "O", "O", "O", "O", "O", "O", "In", "In", "In", "Al", "Al", "Al", "In", "In", "Al", "Al", "Al", "Al", "Al", "Ga", "Ga", "Ga", "Al", "Al", "Ga", "Ga", "O", "O", "O", "O", "O", "O", "O", "O", "O", "O", "O", "O", "O", "O", "O", "O", "O", "O", "O", "O", "O", "O", "O", "O", "O", "O", "O", "O", "O", "O", "In", "In", "Ga", "Ga", "Ga", "Ga", "Ga", "Ga", "Ga", "Ga", "Ga", "Ga", "Ga", "Ga", "Ga", "Ga", "Ga", "Ga", "Ga", "Ga"], "cell": [[12.254, 0.0, 0.0], [0.0, 3.039, 0.0], [5.696485, 0.0, 28.76202]], "positions": [[1.737739, 0.0, 0.656924], [12.64372, 0.0, 6.298119], [11.403019, 0.0, 12.054638], [8.059859, 1.5195, 0.504949], [6.898966, 1.5195, 6.312818], [5.635136, 1.5195, 12.036323], [5.595935, 0.0, 1.442606], [4.369654, 0.0, 7.199405], [3.052947, 0.0, 12.863383], [11.840627, 1.5195, 1.429073], [10.538905, 1.5195, 7.165584], [9.296264, 1.5195, 12.955666], [9.781031, 0.0, 2.601669], [8.52611, 0.0, 8.352832], [7.204862, 0.0, 14.044608], [3.266283, 1.5195, 2.288503], [1.970958, 1.5195, 8.020241], [12.97333, 1.5195, 13.894467], [1.191868, 0.0, 3.136475], [12.159284, 0.0, 8.851166], [7.724329, 1.5195, 3.423742], [6.460436, 1.5195, 9.183757], [5.345244, 0.0, 4.276929], [4.06174, 0.0, 10.004594], [11.416121, 1.5195, 4.285131], [10.146489, 1.5195, 10.038415], [9.315875, 0.0, 5.171214], [8.063178, 0.0, 10.917054], [2.806629, 1.5195, 5.156514], [13.745521, 1.5195, 10.893349], [7.715373, 0.0, 1.871534], [6.470868, 0.0, 7.654943], [5.125109, 0.0, 13.353601], [1.398303, 1.5195, 1.75989], [12.356996, 1.5195, 7.422958], [11.140419, 1.5195, 13.197368], [3.268563, 0.0, 3.817352], [1.960525, 0.0, 9.549055], [9.583883, 1.5195, 4.041854], [8.328397, 1.5195, 9.78104], [10.954021, 0.0, 1.227098], [9.668288, 0.0, 6.931268], [8.41513, 0.0, 12.674408], [4.640838, 1.5195, 1.03756], [3.394058, 1.5195, 6.851594], [14.305262, 1.5195, 12.615142], [12.291307, 0.0, 4.538065], [11.028825, 0.0, 10.284733], [6.311538, 1.5195, 4.617738], [5.031992, 1.5195, 10.351685], [10.314648, 0.0, 17.874807], [8.959521, 0.0, 23.64746], [4.175696, 1.5195, 17.702154], [15.126666, 1.5195, 23.486429], [13.949138, 0.0, 18.590815], [12.600669, 0.0, 24.3771], [8.027272, 1.5195, 18.709922], [6.680825, 1.5195, 24.467071], [5.805014, 0.0, 19.838538], [16.702179, 0.0, 25.614038], [11.767276, 1.5195, 19.732901], [10.414294, 1.5195, 25.49757], [11.015554, 0.0, 14.598526], [9.735405, 0.0, 20.45615], [8.384381, 0.0, 26.229668], [5.001503, 1.5195, 14.865325], [15.919382, 1.5195, 20.597075], [14.572027, 1.5195, 26.389679], [14.805176, 0.0, 15.648652], [13.524474, 0.0, 21.457475], [12.165412, 0.0, 27.24342], [8.867443, 1.5195, 15.837256], [7.511087, 1.5195, 21.578166], [6.14693, 1.5195, 27.286978], [6.632362, 0.0, 16.635735], [5.274996, 0.0, 22.413969], [16.21087, 0.0, 28.256968], [12.532359, 1.5195, 16.488203], [11.233828, 1.5195, 22.281379], [9.90117, 1.5195, 28.038397], [16.011325, 0.0, 19.060135], [14.674228, 0.0, 24.835873], [9.898762, 1.5195, 19.055186], [8.542234, 1.5195, 24.819021], [12.871179, 0.0, 15.300591], [11.615107, 0.0, 21.120737], [10.26247, 0.0, 26.866019], [6.985535, 1.5195, 15.479158], [5.607821, 1.5195, 21.259154], [16.495702, 1.5195, 27.073387], [7.043702, 0.0, 18.428182], [5.690946, 0.0, 24.207251], [12.95395, 1.5195, 18.286133], [11.61353, 1.5195, 24.074655], [9.853064, 0.0, 16.07562], [8.493136, 0.0, 21.859256], [7.106925, 0.0, 27.60948], [3.539519, 1.5195, 16.011194], [14.503919, 1.5195, 21.790057], [13.147963, 1.5195, 27.566004]]}}, "run_times": ["r²SCAN relaxation of a strained layer in the DFT code (20 atoms): 48 s on 16 vCPUs (AMD EPYC).", "r²SCAN bands and permittivity of a strained layer in the DFT code (20 atoms): 403 s on 16 vCPUs (AMD EPYC).", "r²SCAN, HSE06, dielectric-dependent hybrid and spin–orbit levels of a strained layer in the DFT code (20 atoms): 144 s on 16 vCPUs (Intel Xeon).", "r²SCAN relaxation of a strained layer in the DFT code (20 atoms): 36 s on 16 vCPUs (AMD EPYC).", "r²SCAN bands and permittivity of a strained layer in the DFT code (20 atoms): 65 s on 16 vCPUs (AMD EPYC).", "r²SCAN, HSE06, dielectric-dependent hybrid and spin–orbit levels of a strained layer in the DFT code (20 atoms): 93 s on 16 vCPUs (Intel Xeon).", "r²SCAN relaxation of the superlattice (100 atoms): 211 s on 16 vCPUs (Intel Xeon)."]}